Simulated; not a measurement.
{"formula": "TbRhO3", "space_group": "Pnma", "property": "dielectric response", "method": {"name": "r²SCAN perturbation theory, at 0 K", "program": "our DFT code", "known_error": "In our tests against measurements, in r²SCAN, electronic permittivities over 5, in transition metals' compounds, were typically 16% too high (12 crystals), and static ones under 20 in those compounds were 13% off (10, mostly measured at room temperature); in oxides with 4f in the core, three electronic ones were within 7% and four static ones under 30 were 1 to 22% off."}, "notes": ["In our tests on crystals that have gaps under 1.5 eV and no Pb or Bi, the electronic permittivity was up to 40% off.", "The indices and the reflectance, at normal incidence, hold well below the gap and above the vibrations, and the polarisability is by Clausius and Mossotti's relation. A single permittivity is a mean over directions, and the single index and the reflectance follow from the mean electronic permittivity. The principal indices are listed lowest first, and the birefringence is their spread.", "Tensors have x along a and y in the plane of a and b, and a Born tensor is that of the atom at its site's listed position, with a row for each direction of the field. An element's sites are numbered in the structure's order.", "The listed frequencies are harmonic, at Γ and transverse, with each degenerate set given once. Stability away from Γ wasn't calculated.", "The remaining notes are on the crystal's structure and ground state.", "Tb is calculated as trivalent, with its 4f electrons held in the core, so their moment and levels are left out. Its PAW file is pslibrary's, regenerated with an added f projector that was set by agreement with VASP.", "Tb's filled 4f level can really lie above the anions' bands, and narrow the gap greatly.", "In our tests on compounds of Rh, Ir, Pd, Pt or Au with oxygen or a halogen, the gap in r²SCAN was typically 30 to 50% narrower than HSE06's, which may itself be too wide."], "caution": "Some of these results are doubtful; see the notes after them.", "structure": {"cell": {"a": 5.774, "b": 7.596, "c": 5.228}, "sites": [["Tb", "4c", 0.0844, 0.25, 0.4696], ["Rh", "4a", 0, 0, 0], ["O", "4c", 0.4519, 0.25, 0.6298], ["O", "8d", 0.191, 0.5599, 0.6772]], "relaxed_in": "r²SCAN", "starting_structure": "a measured one from the Crystallography Open Database"}, "values": {"static_permittivity": 17.0, "electronic_permittivity": 8.45, "ionic_permittivity": 8.55, "refractive_index": 2.91, "principal_refractive_indices": [2.81, 2.887, 3.017], "birefringence": 0.208, "reflectance_below_the_gap": 0.238, "electronic_polarisability_Å3_per_formula_unit": 9.76, "static_permittivity_tensor": [[16.1, 0, 0], [0, 17.4, 0], [0, 0, 17.5]], "electronic_permittivity_tensor": [[9.1, 0, 0], [0, 7.89, 0], [0, 0, 8.34]], "born_charges_e": [{"site": "Tb", "mean": 4.12, "tensor": [[4.23, 0, 0.15], [0, 3.89, 0], [0.27, 0, 4.23]]}, {"site": "Rh", "mean": 1.95, "tensor": [[2.22, -0.29, -0.72], [-0.67, 2.06, -0.93], [0.41, 0.48, 1.57]]}, {"site": "O1", "mean": -1.98, "tensor": [[-1.35, 0, -0.55], [0, -3.04, 0], [-0.62, 0, -1.56]]}, {"site": "O2", "mean": -2.04, "tensor": [[-2.55, 0.1, 0.79], [0.02, -1.45, -0.12], [0.92, -0.26, -2.12]]}], "infrared_active_frequencies_cm-1": [114, 132, 147, 153, 162, 176, 232, 247, 250, 252, 258, 271, 282, 317, 425, 457, 497, 511, 528, 546, 553, 554, 580, 583, 595], "permittivity_that_each_adds": [0.17, 0.2, 1.08, 1.81, 0.87, 0.88, 0.02, 0.53, 0.03, 0.14, 0.1, 0.15, 0.04, 0.18, 0.19, 0.05, 0.02, 0.48, 0.13, 0.23, 0.01, 0.04, 0.54, 0.29, 0.36], "other_optical_frequencies_cm-1": [68, 99, 106, 116, 125, 137, 143, 167, 174, 227, 257, 257, 274, 274, 322, 350, 394, 435, 449, 477, 491, 492, 507, 533, 536, 575, 583, 585, 589, 593, 616, 623], "highest_polar_longitudinal_frequency_cm-1": 648}, "ground_state": {"method": "r²SCAN", "program": "our DFT code", "energy_above_hull_meV_per_atom": 0, "magnetic_order_without_4f_moments": "none"}, "notes_on_the_results": {"notes": ["The least direct gap is only 1.16 eV in r²SCAN, whose gaps are usually too narrow, so the electronic permittivity and the figures that grow with it may be too large. In our tests r²SCAN's ε∞ was 7% above measurement in GaAs, but 29% in Cu₂O, whose band edge has d states.", "Of the 8.55 that the ions add to the mean permittivity, 1.81 comes from the vibration at 153 cm⁻¹ (kinetic energy 51% Tb, 38% Rh and 11% O), 1.08 from that at 147 cm⁻¹ (52% Rh, 26% O and 22% Tb) and 0.88 from that at 176 cm⁻¹ (49% Rh and 43% Tb). The lowest vibration that adds 0.1 or more is at 114 cm⁻¹ (79% Tb and 16% Rh), and adds 0.17. The polar vibrations' mean frequency, weighted by what each adds and taken over inverse squares, is 189 cm⁻¹.", "The lowest optical vibration's kinetic energy is 72% Tb, 15% O and 12% Rh, and the highest one's 100% O.", "The structure's symmetry forbids piezoelectricity."]}, "run_times": {"this_property": ["Our DFT code, r²SCAN DFPT Γ-point phonons, permittivity and Born charges with their ground state (20 atoms, 96 k-points, 384-point k-mesh for the field's response in a reduced basis): 11 min on 16 vCPUs (AMD EPYC)."]}}